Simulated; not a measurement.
{"formula": "SrCu2Sn2", "space_group": "C2/m", "property": "Bader charges", "method": {"name": "r²SCAN, with Bader's analysis of the density", "program": "our DFT code", "known_error": "In our tests on over 100 crystals, our DFT code's and VASP's mean charges of an element differed by 0.01 e in the median, and by about 0.3 e at most, in perchlorates, where our DFT code's match a calculation with all the electrons."}, "notes": ["A Bader charge is not an oxidation state: in a salt it's usually smaller, and in an alloy it also counts how the atoms share the space.", "Our own script averages the atoms' charges, and gives any maximum of the density on a bond between two like atoms of a non-metal or metalloid to those atoms.", "Electrons between the atoms, as in an electride, count as an atom's unless the density has a maximum there.", "The values leave out spin–orbit coupling."], "caution": "The crystal's structure or ground state is in some doubt; see the notes after the results.", "structure": {"cell": {"a": 11.279, "b": 4.296, "c": 4.848, "beta": 108.04}, "sites": [["Sr", "2a", 0, 0, 0], ["Cu", "4i", 0.2595, 0, 0.862], ["Sn", "4i", 0.3539, 0, 0.4267]], "relaxed_in": "r²SCAN", "starting_structure": "a calculated one from the Materials Project"}, "values": {"mean_charges_e": {"Sr": 1.39, "Cu": -0.41, "Sn": -0.29}, "mean_basin_volumes_Å3": {"Sr": 19.8, "Cu": 17.2, "Sn": 28.7}}, "ground_state": {"method": "r²SCAN", "program": "our DFT code", "energy_above_hull_meV_per_atom": 0, "magnetic_order": "none"}, "notes_on_the_results": {"notes": ["The remaining notes are on the crystal's structure and ground state.", "Learned potentials relaxed some other structures of this formula and put them higher, and DFT didn't calculate them, so one may still be lower."]}, "run_times": {"this_property": ["Our DFT code, r²SCAN single point with Bader charges (5 atoms, 800 k-points): 14 s on 4 vCPUs (AMD EPYC)."]}}